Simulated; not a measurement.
{"property": "adsorption energy", "adsorbate": "AcOH", "adsorbate_name": "acetic acid", "adsorbate_formula": "C2H4O2", "surface": "bare tetragonal SrTiO₃(001), TiO₂-ended", "series": ["Adsorption of AcOH on bare TiO₂ and SrTiO₃, changing the form and face"], "definition": "The energy of the slab with one adsorbate, less those of the relaxed clean slab and the free adsorbate, so that a negative one means binding. It has no zero-point, thermal or spin–orbit term.", "method": "Plane-wave PAW DFT, with a dipole correction and Gaussian smearing of 0.01 eV, extrapolated to none. r²SCAN+rVV10 relaxed the slabs at a cutoff of 570 eV with a shifted 2×2 mesh. rev-vdW-DF2, RPBE-D3, HSE06-D3 and ωB97M-V are self-consistent single points on those structures, at 510 eV (570 for ωB97M-V). D3 is the dftd3 library's, with zero damping for RPBE and Becke–Johnson damping for HSE06. The free adsorbate is in a box, at Γ. The DFT code's cutoffs are the middle of a smooth edge, and its single points have its search for lower electronic states. The slab's runs have no spin, and that with the adsorbate was tested for a magnetic state.", "slab": "The slab was cut from the bulk crystal, with 5 planes, of which the lowest 2 are held. Its back is bare and relaxed. Its cell has 24 Ti, 64 O and 16 Sr, and one adsorbate on one side, which is 0.83 per nm².", "search": "The learned potential PET-MAD with D3 and another learned potential proposed poses from 240 starts and 48 further moves. DFT took a few steps in 21 trials, and went on to relax 11. The search was for the whole molecule, and didn't look for its reactions, whose products may lie much lower. Starts were put in contact, so a barrier may lie between the gas and a structure here.", "known_errors": "Against 25 measured energies of small molecules on bare MgO, TiO₂ and ZnO, r²SCAN+rVV10 passed our check. It missed them by 0.12 eV on average (20% of their mean), always binding too strongly, and changes between like cases by 0.08 eV (23%). The other methods' errors in the energies were 9% in rev-vdW-DF2, 17% in RPBE-D3, 24% in HSE06-D3 and 19% in ωB97M-V. In 76 adsorptions of molecules on silicon and, less often, its oxide and nitride, mostly weak ones, the mean differences from our values corrected to CCSD(T) were 8% (0.05 eV) for r²SCAN+rVV10, 10% for rev-vdW-DF2, 12% for ωB97M-V, 15% for RPBE-D3 and 17% for HSE06-D3. In 70 random cases, two searches that were at least as thorough as this one differed by over 0.05 eV in five (by up to 1.2 eV, or about 50%), and in a sixth only one of them found a minimum with the molecule whole. So a lower structure is missed in a few per cent or more. In 25 cases, 1.3 to 2 times the area moved the energy by 0.02 eV on average (1%), and 0.19 at most. In 27 cases on nine crystalline faces, a slab half as thick again moved it by 0.01 eV on average (1%) and 0.08 at most, but on rutile TiO₂(110) the thickness moved it by up to 0.3 eV (12%).", "notes": ["This slab is the plain cut of the crystal's low-temperature form, and leaves out any reconstruction of the real face.", "Relaxed again without the adsorbate, the slab ended 0.02 eV below its first form in r²SCAN+rVV10, and the energies count from that lower one."], "adsorption_energy_eV": {"r²SCAN+rVV10": -1.31, "rev-vdW-DF2": -1.0, "RPBE-D3": -0.74, "HSE06-D3": -1.37, "ωB97M-V": -1.37}, "agreement": "The 5 functionals agree on the sign. They span 0.63 eV, or 48% of r²SCAN+rVV10's value.", "lower_product_from_another_start": {"about": "So in r²SCAN+rVV10 the whole adsorbate is at best metastable. The barrier to this wasn't calculated and may be high, and other products may lie lower.", "binding": "It is split into C2H3O2 (bonded to the surface's Ti) and H (bonded to the surface's O). Within the adsorbate 1 O–H bond opened.", "energy_from_the_same_zero_eV": {"r²SCAN+rVV10": -2.35, "rev-vdW-DF2": -2.08, "RPBE-D3": -1.92, "HSE06-D3": -2.34, "ωB97M-V": -2.39}}, "log10_of_the_desorption_rate_per_s": {"about": "Only an estimate, which takes the binding energy for the barrier. Its prefactor of 1e16 per second is assumed, and could be off by two or three powers of ten. Each 0.1 eV of error in the energy is about another, and r²SCAN+rVV10 mostly binds too strongly, so the true rate is probably higher, and may lie outside the range. A reaction may come first.", "150 °C": {"r²SCAN+rVV10": 0, "range_over_the_functionals": [0, 7]}, "300 °C": {"r²SCAN+rVV10": 4, "range_over_the_functionals": [4, 9]}}, "in_r²SCAN+rVV10": {"geometry": {"about": "A bond here is a distance within 0.4 Å of the sum of two covalent radii, or 0.3 Å with H.", "binding": "2 of its O are each bonded to 1 Ti of the surface; 1 of its C is bonded to 1 O of the surface.", "bonds_to_the_surface": {"adsorbate O (which had bonds to 1 C) to surface Ti (which had bonds to 5 O)": {"ang": [1.92], "bond_index_ICOBI": [0.72]}, "adsorbate C (which had bonds to 1 C and 2 O) to surface O (which had bonds to 2 Sr and 2 Ti)": {"ang": [1.42], "bond_index_ICOBI": [0.92]}, "adsorbate O (which had bonds to 1 C and 1 H) to surface Ti (which had bonds to 5 O)": {"ang": [2.29], "bond_index_ICOBI": [0.26]}}, "height_of_its_lowest_C_over_the_outermost_O_and_Ti_ang": 1.61, "its_most_changed_bonds_free_and_adsorbed_ang": {"C–O": [[1.203, 1.351], [1.356, 1.481]], "C–C": [[1.496, 1.514]], "C–H": [[1.09, 1.087], [1.091, 1.089], [1.085, 1.084]]}, "largest_move_in_the_slab_but_for_H_ang": {"O": 0.37}, "shortest_distance_to_its_periodic_images_ang": 7.57}, "parts_of_the_energy_eV": {"straining_the_slab": 1.33, "straining_the_adsorbate": 2.33, "joining_the_two_in_those_shapes": -4.97}, "rVV10's_term_within_the_whole_eV": -0.36, "bader_charges_e": {"net_on_the_adsorbate's_atoms": -0.07, "at_its_closest_bonds_before_and_after": {"adsorbate O (which had bonds to 1 C)": [-1.23, -1.17], "adsorbate C (which had bonds to 1 C and 2 O)": [1.64, 1.52], "surface O (which had bonds to 2 Sr and 2 Ti)": [-1.25, -1.25], "adsorbate O (which had bonds to 1 C and 1 H)": [-1.15, -1.11]}}, "dipole_of_the_free_adsorbate_debye": 1.77, "shift_of_the_vacuum_level_on_adsorption_eV": 0.23, "other_relaxed_structures": [{"binding": "1 of its O is bonded to 1 Ti of the surface.", "closest_bonds": ["adsorbate O (which had bonds to 1 C) to surface Ti (which had bonds to 5 O), 2.15 Å"], "energy_from_the_same_zero_eV": -1.2}], "structure": {"about": "In Å, from the slab's nearest atom, with z along the outward normal.", "cell_ang": [[11.005, 0.0, 0.0], [0.0, 11.005, 0.0], [0.0, 0.0, 29.0]], "adsorbate": ["C 1.04 0.88 2.13", "C -0.05 0.12 1.41", "O -1.28 0.60 1.71", "O 0.17 -1.28 1.84", "H 0.75 0.92 3.18", "H 1.10 1.89 1.73", "H 2.00 0.39 2.04", "H -0.66 -1.75 1.66"], "nearest_atoms_of_the_slab": ["O 0.00 0.00 0.00", "Ti -1.83 1.17 -0.05", "O -0.25 -2.93 -0.25", "Ti 1.16 -1.78 -0.17", "O 2.61 -0.26 -0.20", "O 2.50 2.52 -0.24", "O -0.27 2.64 -0.24", "O -2.98 -0.24 -0.31", "Ti 1.03 3.89 -0.28", "Ti 3.80 1.11 -0.28", "O -2.98 -2.97 -0.15", "O -3.04 2.53 -0.15", "Ti -1.73 -4.41 -0.28", "O 2.50 -2.99 -0.17", "Sr 1.08 1.12 -1.99", "Sr -1.67 -1.63 -2.02", "O -1.57 1.12 -2.08"]}}, "orbital_levels_from_the_vacuum_eV": {"about": "A thin slab's edges differ from a thick crystal's, and may be those of either face. An empty level within 1.2 eV of the vacuum is left out.", "r²SCAN+rVV10": {"free_adsorbate": {"highest_filled": -6.82}, "clean_slab_on_the_mesh": {"highest_filled": -5.65, "lowest_empty": -3.75}, "with_the_adsorbate_on_the_mesh": {"highest_filled": -5.88, "lowest_empty": -4.01, "shares_of_those_on_the_adsorbate": [0.0, 0.0]}}, "HSE06": {"free_adsorbate": {"highest_filled": -7.8}, "clean_slab_on_the_mesh": {"highest_filled": -6.31, "lowest_empty": -3.27}, "with_the_adsorbate_on_the_mesh": {"highest_filled": -6.59, "lowest_empty": -3.56, "shares_of_those_on_the_adsorbate": [0.0, 0.0]}}}, "runs_below": "They are those on the slab with its adsorbate, and any that ran out of memory. The references' had like inputs, and are left out with their warnings. The first steps were stopped after six on purpose, which the DFT code can call a failure.", "run_times": ["relaxations with a learned potential, and not DFT (112 atoms): 55 s on one shared H100.", "search for poses with the learned potential PET-MAD-S 1.6.0 and D3 (112 atoms): 2,048 s on 16 vCPUs (AMD EPYC).", "r²SCAN+rVV10 first steps from several poses in the DFT code, 6 runs (112 atoms): 629 to 1,843 s each on 8 vCPUs (AMD EPYC, Intel Xeon).", "r²SCAN+rVV10 relaxation, 11 runs (112 atoms): 377 to 2,943 s each on 8 vCPUs (AMD EPYC, Intel Xeon).", "r²SCAN+rVV10 single point, 3 runs (112 atoms): 265 to 480 s each on 16 vCPUs (AMD EPYC, Intel Xeon).", "rev-vdW-DF2 and RPBE single points, 2 runs (112 atoms): 108 to 110 s each on 8 vCPUs (AMD EPYC).", "run in the DFT code that needed more memory, 6 runs: 446 to 1,719 s each on 8 vCPUs (AMD EPYC, Intel Xeon).", "HSE06 single point, 2 runs (112 atoms): 1,261 to 2,006 s each on 16 vCPUs (Intel Xeon).", "ωB97M-V single point, 2 runs (112 atoms): 3,060 to 7,912 s each on 16 vCPUs (AMD EPYC, Intel Xeon)."]}